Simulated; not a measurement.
{"formula": "Hf2NbZn", "space_group": "P4/mmm", "property": "relaxed structure and formation energy", "method": {"name": "r²SCAN", "program": "dft", "known_error": "On alloys and other crystals with few anions or none in our tests, it missed measured formation enthalpies by 0.05 eV per atom and volumes by 1.5% on average. Its competing phases and elements may have used any of our builds. Put on one zero, their energies agreed within 0.13 meV per atom in nine of ten, but about one magnetic run in fifty ended in another state."}, "notes": ["The values with spin–orbit coupling rest on a further run, with no atom moved. All the others leave it out.", "The hull is built from a list of measured and predicted phases of these elements, in the same method. Most of those were relaxed by a learned potential and then loosely by DFT, which in a few left the potential's cell as it was.", "In our tests the cohesive energies of 22 transition metals missed by 0.4 eV per atom on average, and a compound carries its elements' errors in proportion.", "The states at the Fermi level are averaged over about 0.1 eV.", "The formation energy is relative to hcp Hf, bcc Nb and hcp Zn.", "Our list of phases has no other structure of this formula, so none was compared."], "structure": {"cell": {"a": 4.307, "c": 4.054}, "sites": [["Hf", "2e", 0, 0.5, 0.5], ["Nb", "1a", 0, 0, 0], ["Zn", "1c", 0.5, 0.5, 0]], "relaxed_in": "r²SCAN", "before_relaxation": {"source": "a calculated one from the Alexandria database", "space_group": "P4/mmm", "cell": {"a": 4.338, "c": 4.06}, "sites": [["Hf", "2e", 0, 0.5, 0.5], ["Nb", "1a", 0, 0, 0], ["Zn", "1c", 0.5, 0.5, 0]]}}, "values": {"formation_energy_eV_per_atom": -0.059, "energy_above_hull_meV_per_atom": 93, "cohesive_energy_eV_per_atom": 5.22, "band_gap_eV": 0.0, "states_at_fermi_level_per_eV_per_atom": 0.63, "unenhanced_sommerfeld_coefficient_mJ_per_K2_per_mol_of_atoms": 1.48, "density_g_per_cm3": 11.38, "volume_Å3_per_atom": 18.8, "magnetic_order": "none", "formation_energy_with_spin_orbit_eV_per_atom": -0.059, "band_gap_with_spin_orbit_eV": 0.0, "states_at_fermi_level_with_spin_orbit_per_eV_per_atom": 0.61, "dimensions_of_bonding": 3, "is_polar": false, "nearest_neighbours_Å": {"Hf–Nb": 2.96, "Hf–Zn": 2.96}, "neighbours": {"Hf": "4 Nb at 2.96 Å, 4 Zn at 2.96 Å and 4 Hf at 3.05 Å [cuboctahedron]", "Nb": "8 Hf at 2.96 Å and 4 Zn at 3.05 Å [cuboctahedron]", "Zn": "8 Hf at 2.96 Å and 4 Nb at 3.05 Å [cuboctahedron]"}, "lowest_mixture_of_other_formulas": [{"formula": "Hf2Zn", "space_group": "I4/mmm", "share_of_atoms": 0.75, "formation_energy_eV_per_atom": -0.202, "structure_is_from": "the Materials Project"}, {"formula": "Nb", "share_of_atoms": 0.25}], "energy_above_that_mixture_meV_per_atom": 93}, "notes_on_the_results": {"notes": ["DFT reaches this structure both by itself and after a learned potential has taken the relaxation's first steps. No distortion of lower symmetry was looked for, except any that an order of spins or orbitals brings, so the crystal may be unstable against one.", "No lower state came from starting with parallel or opposed spins."]}, "run_times": {"relaxation_and_ground_state": ["The learned potential PET-MAD, first guess at the structure, which DFT may not use (4 atoms): 19 s on 4 vCPUs (AMD EPYC).", "r²SCAN single point, 10 runs: from 7 s (4 atoms, 384 k-points, spin-polarised, light settings) to 23 s (8 atoms, 192 k-points, spin-polarised, light settings) on 4 vCPUs, summing to 2.0 min.", "r²SCAN relaxation, 3 runs (4 atoms): from 7 s (180 k-points, 4 steps) to 22 s (448 k-points, 8 steps) on 4 vCPUs (Intel Xeon), summing to 39 s.", "r²SCAN relaxation (4 atoms, 2,662 k-points, 5 steps): 12 s on 16 vCPUs (Intel Xeon).", "r²SCAN single point with band energies (4 atoms, 588 k-points, bands at 270 k-points): 15 s on 4 vCPUs (AMD EPYC).", "r²SCAN single point with density of states (4 atoms, 2,000 k-points): 24 s on 4 vCPUs (Intel Xeon).", "r²SCAN+SOC single point with density of states (4 atoms, 2,000 k-points): 25 s on 16 vCPUs (Intel Xeon).", "Together these used 24 vCPU-minutes."]}}